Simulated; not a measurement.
{"formula": "P3N5", "space_group": "C2/c", "property": "point defect", "of": {"defect": "N vacancy", "site": ["N", "8f", 0.1315, 0.3612, 0.1914]}, "method": {"name": "DD-RSH-CAM supercell at one k-point, with the atoms held where r²SCAN left them after a search in PBEsol, and corrected for its size", "program": "VASP 6.6.1, with our DFT code for the band gap and the permittivities, and pydefect 0.10.1 for the correction", "known_error": "Seven anion vacancies' levels were 0.2 eV from measured ones on average."}, "notes": ["Only the nearest neighbours are listed, so longer bonds may be left out.", "The remaining notes are on the crystal's structure and ground state.", "A measured crystal that otherwise matches it is reported with a distortion to a lower symmetry, which the calculated one lacks.", "The gap in r²SCAN is typically 20 to 30% too narrow, by our tests."], "caution": "Some of these results are doubtful; see the notes after them.", "values": {"host_band_gap_eV": 6.42, "stable_charges": [1, 0, -1, -2, -3], "further_charges_may_be_stable": true, "transition_levels": [{"charges": "+1/0", "above_valence_band_eV": 2.34, "below_conduction_band_eV": 4.08}, {"charges": "0/-1", "above_valence_band_eV": 3.26, "below_conduction_band_eV": 3.16}, {"charges": "-1/-2", "above_valence_band_eV": 5.26, "below_conduction_band_eV": 1.16}, {"charges": "-2/-3", "above_valence_band_eV": 6.25, "below_conduction_band_eV": 0.17}]}, "structure": {"cell": {"a": 8.132, "b": 5.862, "c": 9.183, "beta": 115.73}, "sites": [["P", "4e", 0, 0.4825, 0.25], ["P", "8f", 0.134, 0.2041, 0.0551], ["N", "4a", 0, 0, 0], ["N", "8f", 0.1315, 0.3612, 0.1914], ["N", "8f", 0.1448, 0.3554, 0.9001]], "relaxed_in": "r²SCAN", "starting_structure": "a measured one from the Crystallography Open Database"}, "ground_state": {"method": "r²SCAN", "program": "our DFT code", "energy_above_hull_meV_per_atom": 0, "magnetic_order": "none"}, "notes_on_the_results": {"notes": ["Charges from +3 to −3 were calculated, in a supercell of 80 atoms whose images lie 9.7 Å apart. There, at one mean-value k-point, away from Γ, VASP relaxed 20 defect structures with PBEsol, and then, with r²SCAN, the best at each charge that the defect held. A relaxation stops, often at its first step in the second functional, once it is predicted to gain under 4 meV more in the first or 8 meV in the second, and that gain is counted. One that runs out of steps may have up to 50 meV left. The size correction (after Kumagai and Oba) uses a static permittivity of 7.7 to 8.7 by axis. Of three sites it is on the one that is lowest at a charge of +3, by 0.14 and 0.29 eV in PBEsol. Its other charges were started only there, and on another site its levels may differ. Of the five sites that N has, only three were calculated.", "VASP then ran DD-RSH-CAM on five of the defect's structures and on the perfect cell, with the atoms held. Those are the states that were stable in r²SCAN or might become so, and the hybrid hasn't tested any other charge. The valence-band top is the perfect cell's highest level, moved by r²SCAN's step from its k-point to the true top, and the gap of 6.4 eV is DD-RSH-CAM's by our DFT code. DD-RSH-CAM's share of exact exchange falls from 100% at short range to 26% at long range, which is the inverse of the crystal's electronic permittivity, and is half way between at 0.4 Å.", "As the Fermi level rises through the gap, the defect's charge seems to go from +1 to 0, then −1, then −2, then −3. (+1/0) lies 2.34 eV above the valence-band top and 4.08 eV below the conduction-band bottom. (0/−1) lies 3.26 eV above the valence-band top and 3.16 eV below the conduction-band bottom. (−1/−2) lies 5.26 eV above the valence-band top and 1.16 eV below the conduction-band bottom. (−2/−3) lies 6.25 eV above the valence-band top and 0.17 eV below the conduction-band bottom.", "Counting from the valence-band top, the study from r²SCAN's energies, in HSE06's gap of 5.1 eV, has (+1/0) at 1.83 eV; (0/−1) at 2.54 eV; (−1/−2) at 4.16 eV. That puts (+1/0) 3.23 eV, (0/−1) 2.51 eV and (−1/−2) 0.90 eV below HSE06's conduction-band bottom.", "At a charge of +1, its 2 nearest P (at first 1.56 Å away) move about 0.1 Å inwards. At a charge of 0, with one unpaired electron and 59% of the atoms' spin on two P, its 2 nearest P (at first 1.56 Å away) move by under 0.05 Å on average. At a charge of −1, its 2 nearest P (at first 1.56 Å away) move by up to 0.2 Å outwards and 0.1 Å inwards. At a charge of −2, with one unpaired electron and 63% of the atoms' spin on one P, one P atom nearby moves 1.0 Å, and then has 2 N at 1.63 to 1.79 Å. At a charge of −3, its 2 nearest P (at first 1.56 Å away) move by up to 0.1 Å outwards and 0.3 Å inwards.", "At a charge of −3, DD-RSH-CAM leaves a force of 0.9 eV/Å, net of any in the perfect cell, on an atom, so that state might gain up to some tenths of an eV by relaxing.", "That near the conduction-band bottom, and at so high a charge, (−2/−3) may not lie in the gap at all, given the error of the correction for the cell's size.", "The study in r²SCAN has these doubts, which the hybrid hasn't tested. A separate search, for the crystal's doping limits, found this defect lower, with a formation energy at the valence-band top of 4.10 eV at a charge of −1, 8.64 eV at −2, 13.10 eV at −3 and 16.87 eV at −4, though perhaps on another site. So a stable charge or a level may be missing or wrong here.", "In the study in r²SCAN, the last electron at a charge of −2 and −3 is bound hardly more deeply, if at all, than one that traps itself in the perfect crystal, which gains 0.84 eV with its self-interaction avoided. So it may belong or pass to the host, and those charges may not be stable.", "The remaining notes are on the crystal's structure and ground state.", "The crystal's relaxation began in space group Cc with 16 atoms in the primitive cell, and ended within 0.03 Å of the higher symmetry of space group C2/c."]}, "run_times": {"this_property": ["Our DFT code, r²SCAN DFPT permittivity and Born charges with their ground state (16 atoms, 50 k-points, further k-points of its own for the field's response): 10 s on 16 vCPUs (AMD EPYC).", "Our DFT code, RPA@r²SCAN dielectric matrix at one q-point with its ground state (16 atoms, 3 k-points, 823 empty bands, 150 eV screening cutoff): 19 s on 16 vCPUs (AMD EPYC).", "Our DFT code, DD-RSH-CAM single point (16 atoms, 30 k-points): 33 s on 16 vCPUs (AMD EPYC).", "Our DFT code, DD-RSH-CAM's screened stand-in single point with band energies (16 atoms, 30 k-points, bands at 2 k-points): 59 s on 16 vCPUs (AMD EPYC).", "Our DFT code, r²SCAN single point (16 atoms, 50 k-points): 17 s on 4 vCPUs (Intel Xeon).", "Our DFT code, r²SCAN single point (16 atoms, 192 k-points): 9 s on 16 vCPUs (AMD EPYC).", "Our DFT code, HSE06 single point with band energies (16 atoms, 30 k-points, bands at 2 k-points): 54 s on 16 vCPUs (AMD EPYC).", "Our DFT code, r²SCAN single point with band energies (16 atoms, 120 k-points, bands at 4 k-points): 15 s on 4 vCPUs (AMD EPYC).", "Our DFT code, r²SCAN DFPT Γ-point phonons, permittivity and Born charges with their ground state (16 atoms, 50 k-points, further k-points of its own for the field's response): 37 s on 16 vCPUs (AMD EPYC).", "pydefect, finite-size charge corrections, 25 runs: 2 to 3 s each on 4 vCPUs, summing to 64 s.", "Its runs, timed or not, include those on the perfect crystal, and the semilocal search for the defect's structures."]}}